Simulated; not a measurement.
{"formula": "CaSc2O4", "space_group": "Fd-3m", "property": "point defect", "of": {"defect": "Sc on Ca's site"}, "method": {"name": "HSE06 supercell at one k-point, with the atoms held where r²SCAN left them after a search in PBEsol, and corrected for its size", "program": "VASP 6.6.1, with our DFT code for the band gap and the permittivities, and pydefect 0.10.1 for the correction"}, "notes": ["Charges from +1 to −1 were calculated, in a supercell of 84 atoms whose images lie 11.1 Å apart. There, at one mean-value k-point, away from Γ, VASP relaxed nine defect structures with PBEsol, and then, with r²SCAN, the best at each charge that the defect held. A relaxation stops, often at its first step in the second functional, once it is predicted to gain under 4 meV more in the first or 8 meV in the second, and that gain is counted. One that runs out of steps may have up to 50 meV left. The size correction (after Kumagai and Oba) uses a static permittivity of 16.3.", "Only the nearest neighbours are listed, so longer bonds may be left out.", "The remaining notes are on the crystal's structure and ground state.", "The gap in r²SCAN is typically 20 to 30% too narrow, by our tests."], "caution": "Some of these results are doubtful; see the notes after them.", "values": {"host_band_gap_eV": 5.57, "stable_charges": [1, 0], "further_charges_may_be_stable": true, "transition_levels": [{"charges": "+1/0", "above_valence_band_eV": 5.52, "below_conduction_band_eV": 0.05, "kind": "shallow donor"}]}, "structure": {"origin_choice": 2, "cell": {"a": 9.068}, "sites": [["Ca", "8a", 0.125, 0.125, 0.125], ["Sc", "16d", 0.5, 0.5, 0.5], ["O", "32e", 0.2662, 0.2662, 0.2662]], "relaxed_in": "r²SCAN", "starting_structure": "a calculated one from the Open Quantum Materials Database"}, "ground_state": {"method": "r²SCAN", "program": "our DFT code", "energy_above_hull_meV_per_atom": 25, "magnetic_order": "none"}, "notes_on_the_results": {"notes": ["VASP then ran HSE06 on two of the defect's structures and on the perfect cell, with the atoms held. Those are the states that were stable in r²SCAN or might become so, with any other spin that lay lowest in PBEsol but that neither of the two could hold, and the hybrid hasn't tested any other charge. The valence-band top is the perfect cell's highest level, moved by r²SCAN's step from its k-point to the true top, and the gap of 5.6 eV is HSE06's by our DFT code.", "As the Fermi level rises through the gap, the defect's charge goes from +1 to 0. (+1/0) is shallow: no deeper state of its electron was found, and a hydrogen-like model with a calculated band mass of 0.95 free-electron masses binds it by roughly 0.048 eV. No negative state was found to be stable in the gap (but no starting structure put a second electron into the first one's distortion).", "Counting from the valence-band top, the study from r²SCAN's energies, in the same gap, has (+1/0) at 5.41 eV. That study's energy at a charge of 0 isn't plain r²SCAN's, whose self-interaction tends to spread a carrier. The trapped electron's energy is taken from its orbital, as calculated in the same structure without that carrier. Not all of that study's levels are settled.", "At a charge of +1, it has 4 O at 2.03 Å, where Ca had 4 O at 2.22 Å.", "Where Sc has a partly filled d or f shell, its levels are less sure, since its structures and spins come from semilocal functionals, and a hybrid too can misplace such a shell. At a charge of −1 the extra electrons spread widely from each of the search's usual starting structures that settled in PBEsol, whose conduction band lies too low. So three distorted starting structures were relaxed again at a k-point where that band lies 0.33 eV higher. None gave a settled structure with those electrons localised in the gap. A DX centre isn't ruled out.", "A shallow level's depth isn't the hybrid's own, since the model takes its mass and permittivity from the study in r²SCAN. HSE06 often makes so wide a gap too narrow, by a few tenths of an eV or, in the widest, by over 2 eV, so levels may lie further from one edge or both than is given, and one just inside the true gap may be missed.", "The remaining notes are on the crystal's structure and ground state.", "The crystal lies 25 meV per atom above another structure of this formula, a measured one (COD 1528585) in space group Pnma."], "on_the_method": {"known_error": "This sort of defect wasn't checked systematically, but donors' levels deeper than 0.1 eV were 0.3 eV from measured ones on average, and anion vacancies' 0.5 eV."}}, "run_times": {"this_property": ["Our DFT code, r²SCAN single point (14 atoms, 4×4×4 k-mesh): 6 s on 4 vCPUs (Intel Xeon).", "Our DFT code, HSE06 single point with band energies (14 atoms, 3×3×3 k-mesh, bands at 1 k-point): 11 s on 16 vCPUs (Intel Xeon).", "Our DFT code, r²SCAN single point with band energies (14 atoms, 5×5×5 k-mesh, bands at 4 k-points): 6 s on 4 vCPUs (Intel Xeon).", "Our DFT code, r²SCAN DFPT Γ-point phonons, permittivity and Born charges with their ground state (14 atoms, 4×4×4 k-mesh, further k-points of its own for the field's response): 21 s on 16 vCPUs (AMD EPYC).", "pydefect, finite-size charge corrections, 15 runs: 2 to 3 s each on 4 vCPUs, summing to 31 s.", "Its runs, timed or not, include those on the perfect crystal, and the semilocal search for the defect's structures."]}}